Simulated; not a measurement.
{"formula": "La2Pt3AuGa4", "space_group": "P-4m2", "property": "electric field gradients and quadrupole couplings", "method": {"name": "r²SCAN", "program": "dft", "known_error": "These runs use's own PAW data, which differ from the ground state's."}, "notes": ["The gradients are for atoms at rest. Vzz is the tensor's principal value of largest size. A coupling is the size of eQVzz/h, for the isotope's tabulated quadrupole moment Q (Stone, IAEA, INDC(NDS)-0833, 2021). A site's number counts its element's sites in the structure's order.", "Spin–orbit coupling is left out, which can move the gradients at and beside Pt and Au. In our tests it moved some heavy elements' by next to nothing, and Bi's in Bi₂Se₃ by over half."], "caution": "Some of these results are doubtful; see the notes after them.", "values": {"sites": {"La": {"Vzz_1e21_V_per_m2": 5.53, "asymmetry": 0.18, "isotope": "139La", "quadrupole_coupling_size_MHz": 27.6, "highest_NQR_line_MHz": 5.89}, "Pt1": {"Vzz_1e21_V_per_m2": 4.38, "asymmetry": 0.0}, "Pt2": {"Vzz_1e21_V_per_m2": -1.86, "asymmetry": 0.88}, "Au": {"Vzz_1e21_V_per_m2": 6.82, "asymmetry": 0.0, "Vzz_axis": "along c", "isotope": "197Au", "quadrupole_coupling_size_MHz": 90.2, "highest_NQR_line_MHz": 45.1}, "Ga1": {"Vzz_1e21_V_per_m2": -2.03, "asymmetry": 0.0, "isotope": "69Ga", "quadrupole_coupling_size_MHz": 8.39, "highest_NQR_line_MHz": 4.19}, "Ga2": {"Vzz_1e21_V_per_m2": -1.97, "asymmetry": 0.0, "isotope": "69Ga", "quadrupole_coupling_size_MHz": 8.15, "highest_NQR_line_MHz": 4.08}, "Ga3": {"Vzz_1e21_V_per_m2": -3.04, "asymmetry": 0.78, "isotope": "69Ga", "quadrupole_coupling_size_MHz": 12.6, "highest_NQR_line_MHz": 6.9}}}, "structure": {"cell": {"a": 4.407, "c": 10.239}, "sites": [["La", "2g", 0, 0.5, 0.2555], ["Pt", "1a", 0, 0, 0], ["Pt", "2g", 0, 0.5, 0.6273], ["Au", "1b", 0.5, 0.5, 0], ["Ga", "1c", 0.5, 0.5, 0.5], ["Ga", "1d", 0, 0, 0.5], ["Ga", "2g", 0, 0.5, 0.8692]], "relaxed_in": "r²SCAN", "starting_structure": "a calculated one from the Alexandria database"}, "ground_state": {"method": "r²SCAN", "program": "dft", "energy_above_hull_meV_per_atom": 9, "magnetic_order": "none"}, "notes_on_the_results": {"notes": ["By Löwdin's projections in the DFT code, Au's d orbitals hold 9.57 electrons, and dxy + dx²−y² − (dxz + dyz)/2 − dz² is +0.01, with z along the axis of Vzz. These counts move charge from anions to cations, so they compare only between sites with like neighbours, and to about 0.03 electron. A positive imbalance makes Vzz more positive, but uneven p orbitals, which aren't counted, often outweigh it.", "The gradient at Pt1 and Pt2 is what is left of large parts that cancel.", "The gradient at Au is less sure than the known error says. Those of linear gold(I) were 11 to 38% too small, and those of square-planar gold(III) up to 1.9 mm/s off, most of all where the measured one is near zero.", "At La, Pt1, Pt2, Ga1, Ga2 and Ga3, a coarser mesh of k-points may change the gradient by up to a quarter, or by 0.04 × 10²¹ V/m² where it is small.", "We haven't compared a gradient at Pt1 and Pt2 with measurement, so the known error doesn't cover it.", "Where the asymmetry is near 1, Vzz's sign and axis say little."]}, "run_times": {"this_property": ["r²SCAN single point with electric field gradients (10 atoms, 1,960 k-points): 3.8 min on 4 vCPUs (Intel Xeon).", "r²SCAN single point with electric field gradients on a coarser k-mesh as a check (10 atoms, 968 k-points): 42 s on 4 vCPUs (Intel Xeon).", "r²SCAN single point (10 atoms, 432 k-points): 42 s on 4 vCPUs (AMD EPYC).", "Together these used 21 vCPU-minutes."]}}